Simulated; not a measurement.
{"formula": "C13H13F3O3S", "space_group": "Cc", "property": "effective masses", "method": {"name": "r²SCAN+rVV10 without spin–orbit coupling or phonons, as the bare bands' conductivity masses, averaged over each edge's carriers at 300 K", "program": "The DFT code and BoltzTraP2 26.3.1"}, "notes": ["A carrier's mass is the harmonic mean over directions.", "The distance to the next band is the least at one k-point, among the states within 0.1 eV of the edge.", "A density-of-states mass gives the effective density of states at 300 K, and can lie under the conductivity mass where a band isn't parabolic.", "Values are capped at 50 mₑ. A heavier mass is only rough, and the interpolation's noise can make it far too light.", "Coordinates of k are in the reciprocal axes of the conventional cell.", "The remaining notes are on the crystal's structure and ground state.", "In a crystal of molecules, the gap in r²SCAN+rVV10 was typically 35 to 45% narrower than by G₀W₀ in our tests."], "caution": "Some of these results are doubtful; see the notes after them.", "structure": {"cell": {"a": 12.38, "b": 11.787, "c": 9.322, "beta": 102.89}, "sites": [["C", "4a", 0, 0.0094, 0], ["C", "4a", 0.0271, 0.3974, 0.4625], ["C", "4a", 0.1023, 0.2679, 0.8343], ["C", "4a", 0.1361, 0.4035, 0.5182], ["C", "4a", 0.142, 0.3121, 0.9717], ["C", "4a", 0.1746, 0.1865, 0.7952], ["C", "4a", 0.2108, 0.4098, 0.4183], ["C", "4a", 0.2679, 0.1704, 0.9046], ["C", "4a", 0.3165, 0.0334, 0.3958], ["C", "4a", 0.3592, 0.089, 0.9066], ["C", "4a", 0.3951, 0.4468, 0.4013], ["C", "4a", 0.4444, 0.2276, 0.743], ["C", "4a", 0.4491, 0.1117, 0.8151], ["H", "4a", 0.0197, 0.2598, 0.2029], ["H", "4a", 0.0349, 0.071, 0.0852], ["H", "4a", 0.0244, 0.2931, 0.7635], ["H", "4a", 0.0616, -0.0069, 0.935], ["H", "4a", 0.1059, 0.3747, 0.0309], ["H", "4a", 0.1588, 0.1417, 0.6914], ["H", "4a", 0.1682, 0.4157, 0.635], ["H", "4a", 0.3602, 0.5063, 0.3132], ["H", "4a", 0.3729, 0.2341, 0.6508], ["H", "4a", 0.408, 0.3658, 0.3506], ["H", "4a", 0.4382, 0.295, 0.8212], ["H", "4a", 0.4578, 0.0441, 0.7385], ["H", "4a", 0.4838, 0.4304, 0.0529], ["O", "4a", 0.1843, 0.4014, 0.2845], ["O", "4a", 0.3155, 0.43, 0.4919], ["O", "4a", 0.446, 0.0956, 0.0422], ["S", "4a", 0.2676, 0.256, 0.0539], ["F", "4a", 0.2401, 0.0504, 0.2717], ["F", "4a", 0.2704, 0.0586, 0.5097], ["F", "4a", 0.3986, 0.1086, 0.399]], "relaxed_in": "r²SCAN+rVV10", "starting_structure": "a measured one from the Crystallography Open Database"}, "values": {"electron_mass_mₑ": "over 50", "electron_masses_by_direction_mₑ": {"at 3° from c": "over 50", "at 3° from the normal to the bc plane": "over 50", "along b": "over 50"}, "electron_density_of_states_mass_mₑ": 15, "effective_density_of_conduction_states_at_300_K_per_cm3": 1.5e+21, "conduction_bottom_at": "zone-boundary point k = (1, 0, 0)", "distance_to_the_next_conduction_band_eV": 0.0, "hole_mass_mₑ": 38, "hole_masses_by_direction_mₑ": {"at 2° from a": 25, "along b": 29, "at 2° from the normal to the ab plane": "over 50"}, "hole_density_of_states_mass_mₑ": 18, "effective_density_of_valence_states_at_300_K_per_cm3": 1.8e+21, "valence_top_at": "zone-boundary point k = (0, 0, 0.5)", "distance_to_the_next_valence_band_eV": 0.0}, "ground_state": {"method": "r²SCAN+rVV10", "program": "dft", "energy_above_hull_meV_per_atom": 268, "magnetic_order": "none"}, "notes_on_the_results": {"notes": ["Electrons, whose edge lies at the zone-boundary point k = (1, 0, 0): 51 mₑ at 3° from c, 65 at 3° from the normal to the bc plane and 69 along b, with a harmonic mean of 61. Their density-of-states mass, with all bands and valleys, is 15.2 mₑ. At the edge's own wavevector, the next band lies 0.05 eV higher. Among the states within 0.1 eV of the edge, that vertical distance falls to zero.", "Holes, whose edge lies at the zone-boundary point k = (0, 0, 0.5): 25.1 mₑ at 2° from a, 28.9 along b and 180 at 2° from the normal to the ab plane, with a harmonic mean of 37.6. Their density-of-states mass, with all bands and valleys, is 17.5 mₑ. Two bands meet at the edge, to within 5 meV.", "A check of the slopes at some points suggests that the interpolation makes the electrons about 12% too heavy."], "on_the_method": {"known_error": "We have no test on crystals of molecules or on bands as narrow as its electrons' and holes', whose masses depend strongly on the functional, and whose real carriers often hop as small polarons."}}, "run_times": {"this_property": ["r²SCAN+rVV10 single point with band energies, 5 runs (66 atoms, 18 k-points): from 14 s (bands at 1 k-point) to 3.5 min (bands at 320 k-points) on 16 vCPUs (Intel Xeon), summing to 7.9 min.", "BoltzTraP2, band interpolation and Boltzmann transport (66 atoms, 8 bands, 37 irreducible k-points): 5 s on 4 vCPUs (AMD EPYC).", "Together these used 2.1 vCPU-hours."]}}